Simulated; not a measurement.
{"formula": "NaSr2DyF8", "space_group": "I-4m2", "property": "effective masses", "method": {"name": "r²SCAN without spin–orbit coupling or phonons, as the bare bands' conductivity masses, averaged over each edge's carriers at 300 K", "program": "Our DFT code and BoltzTraP2 26.3.1"}, "notes": ["A carrier's mass is the harmonic mean over directions.", "The distance to the next band is the least at one k-point, among the states within 0.1 eV of the edge.", "Real 4f levels, which are left out, can lie within the gap, and then take the place of a band edge.", "Coordinates of k are in the reciprocal axes of the conventional cell.", "The remaining notes are on the crystal's structure and ground state.", "Dy is calculated as trivalent, with its 4f electrons held in the core, so their moment and levels are left out. Its PAW file is pslibrary's, regenerated with an added f projector that was set by agreement with VASP.", "The gap in r²SCAN is usually too narrow, but the 4f levels that are left out, above all Pr's and Tb's, can really lie inside a wide gap, and make the real one narrower still."], "caution": "Some of these results are doubtful; see the notes after them.", "structure": {"cell": {"a": 5.607, "c": 11.215}, "sites": [["Na", "2a", 0, 0, 0], ["Sr", "2b", 0, 0, 0.5], ["Sr", "2c", 0, 0.5, 0.25], ["Dy", "2d", 0, 0.5, 0.75], ["F", "16j", 0.2361, 0.2645, 0.6317]], "relaxed_in": "r²SCAN", "starting_structure": "a calculated one from the Alexandria database"}, "values": {"electron_mass_mₑ": 0.55, "electron_masses_by_direction_mₑ": {"in the ab plane": 0.55, "along c": 0.54}, "electron_density_of_states_mass_mₑ": 0.54, "effective_density_of_conduction_states_at_300_K_per_cm3": 1e+19, "conduction_bottom_at": "Γ", "distance_to_the_next_conduction_band_eV": 0.84, "hole_mass_mₑ": 3.8, "hole_masses_by_direction_mₑ": {"in the ab plane": 2.8, "along c": 14}, "hole_density_of_states_mass_mₑ": 4.2, "effective_density_of_valence_states_at_300_K_per_cm3": 2.2e+20, "valence_top_at": "zone-boundary point k = (0, 0, 1)", "distance_to_the_next_valence_band_eV": 0.04}, "ground_state": {"method": "r²SCAN", "program": "our DFT code", "energy_above_hull_meV_per_atom": 25, "magnetic_order_without_4f_moments": "none"}, "notes_on_the_results": {"on_the_method": {"known_error": "We have no test on bands as narrow as its holes', whose masses depend strongly on the functional, and whose real carriers often hop as small polarons."}}, "run_times": {"this_property": ["Our DFT code, r²SCAN single point with band energies, 2 runs (12 atoms, 75 k-points): 24 s (bands at 38 k-points) and 27 s (bands at 63 k-points) on 4 vCPUs (Intel Xeon).", "Our DFT code, r²SCAN single point with band energies, 3 runs (12 atoms, 75 k-points): from 12 s (bands at 156 k-points) to 29 s (bands at 320 k-points) on 16 vCPUs (Intel Xeon), summing to 60 s.", "BoltzTraP2, band interpolation and Boltzmann transport (12 atoms, 10 bands, 225 irreducible k-points): 8 s on 4 vCPUs (AMD EPYC).", "Together these used 20 vCPU-minutes."]}}